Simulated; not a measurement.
{"formula": "BaSr2Pt", "space_group": "Cmcm", "property": "Bader charges", "method": {"name": "r²SCAN+rVV10, with Bader's analysis of the density", "program": "our DFT code", "known_error": "In our tests on over 100 crystals, our DFT code's and VASP's mean charges of an element differed by 0.01 e in the median, and by about 0.3 e at most, in perchlorates, where our DFT code's match a calculation with all the electrons."}, "notes": ["A Bader charge is not an oxidation state: in a salt it's usually smaller, and in an alloy it also counts how the atoms share the space.", "Our own script averages the atoms' charges, and gives any maximum of the density on a bond between two like atoms of a non-metal or metalloid to those atoms.", "Electrons between the atoms, as in an electride, count as an atom's unless the density has a maximum there.", "The values leave out spin–orbit coupling."], "caution": "The crystal's structure or ground state is in some doubt; see the notes after the results.", "values": {"mean_charges_e": {"Ba": 0.74, "Sr": 0.81, "Pt": -2.37}, "mean_basin_volumes_Å3": {"Ba": 40.7, "Sr": 34.3, "Pt": 48.6}}, "structure": {"cell": {"a": 4.315, "b": 14.434, "c": 10.138}, "sites": [["Ba", "4c", 0, 0.0844, 0.25], ["Sr", "8f", 0, 0.3452, 0.0721], ["Pt", "4c", 0, 0.7404, 0.25]], "relaxed_in": "r²SCAN+rVV10", "starting_structure": "a calculated one from the Alexandria database"}, "ground_state": {"method": "r²SCAN+rVV10", "program": "our DFT code", "energy_above_hull_meV_per_atom": 35, "magnetic_order": "none"}, "notes_on_the_results": {"notes": ["The remaining notes are on the crystal's structure and ground state.", "Another structure of this formula, one from Alexandria in space group Cc, lies 14 meV per atom below the crystal."]}, "run_times": {"this_property": ["Our DFT code, r²SCAN+rVV10 single point with Bader charges (8 atoms, 288 k-points): 19 s on 16 vCPUs (Intel Xeon)."]}}